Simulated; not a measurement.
{"formula": "BiMnCl6", "space_group": "C2", "property": "electric field gradients and quadrupole couplings", "method": {"name": "r²SCAN+U+rVV10 (U = 1.7 eV on Mn)", "program": "dft", "known_error": "In our tests on 74 crystals, none a known magnet or with a U, 83 quadrupole couplings lay typically 10% from the measured ones, but small ones can be far off, and in four salts with nearly degenerate d orbitals Fe's Mössbauer splittings were mostly 1.6 to 3 times too large."}, "notes": ["The gradients are for atoms at rest. Vzz is the tensor's principal value of largest size. A coupling is the size of eQVzz/h, for the isotope's tabulated quadrupole moment Q (Stone, IAEA, INDC(NDS)-0833, 2021, and for Bi arXiv:2503.19488). A site's number counts its element's sites in the structure's order. The gradients are calculated with harder PAW data than usual, which can change the gradients at elements other than Bi by about a tenth.", "Spin–orbit coupling is left out, which can move the gradients at and beside Bi. In our tests it moved some heavy elements' by next to nothing, and Bi's in Bi₂Se₃ by over half.", "The gradients are those of the magnetic state, whose order, uneven filling of the orbitals or slight distortion can give a site a gradient or an asymmetry that the structure's symmetry forbids. Where it makes a site's atoms differ, the largest is given. An NQR line leaves out the hyperfine field of that order, which would split it.", "The remaining notes are on the crystal's structure and ground state.", "In our tests on five chlorides and bromides, the gap in r²SCAN with a U was up to 1.5 eV too narrow.", "r²SCAN+U+rVV10 can choose the wrong magnetic order, or give one to a crystal that really has none."], "caution": "Some of these results are doubtful; see the notes after them.", "values": {"sites": {"Bi": {"Vzz_1e21_V_per_m2": 7.51, "asymmetry": 0.01, "Vzz_axis": "at 49° to its shortest bond (to Cl)", "isotope": "209Bi", "quadrupole_coupling_size_MHz": 76.7, "highest_NQR_line_MHz": 12.8}, "Mn": {"Vzz_1e21_V_per_m2": 4.71, "asymmetry": 0.01, "isotope": "55Mn", "quadrupole_coupling_size_MHz": 37.6, "highest_NQR_line_MHz": 11.3}, "Cl1": {"Vzz_1e21_V_per_m2": 14.4, "asymmetry": 0.85, "isotope": "35Cl", "quadrupole_coupling_size_MHz": 28.5, "highest_NQR_line_MHz": 15.9}, "Cl2": {"Vzz_1e21_V_per_m2": -11.7, "asymmetry": 0.59, "isotope": "35Cl", "quadrupole_coupling_size_MHz": 23.0, "highest_NQR_line_MHz": 12.2}, "Cl3": {"Vzz_1e21_V_per_m2": -10.1, "asymmetry": 0.35, "isotope": "35Cl", "quadrupole_coupling_size_MHz": 19.9, "highest_NQR_line_MHz": 10.2}}}, "structure": {"cell": {"a": 6.484, "b": 11.581, "c": 6.069, "beta": 108.86}, "sites": [["Bi", "2a", 0, 0, 0], ["Mn", "2a", 0, 0.3246, 0], ["Cl", "4c", 0.2165, 0.3208, 0.77], ["Cl", "4c", 0.2281, 0.1701, 0.2526], ["Cl", "4c", 0.2298, 0.4712, 0.256]], "relaxed_in": "r²SCAN+U+rVV10 (U = 1.7 eV on Mn)", "starting_structure": "a calculated one from the Open Quantum Materials Database"}, "ground_state": {"method": "r²SCAN+U+rVV10", "program": "dft", "energy_above_hull_meV_per_atom": 31, "magnetic_order": "ferromagnetic", "kind_of_order_is_decided_in_this_method": false}, "notes_on_the_results": {"notes": ["By Löwdin's projections, Bi's p orbital along the axis of Vzz holds 0.58 electrons, and the two across it 0.62 each on average. These counts move charge from anions to cations, so they compare only between sites with like neighbours, and to about 0.03 electron. In our tests an imbalance of under 0.2 electron followed the gradient poorly.", "Where the asymmetry is near 1, Vzz's sign and axis say little.", "The remaining notes are on the crystal's structure and ground state.", "The magnetic order is undecided, since the lowest states are too close to rank with confidence.", "The gap depends on the order: in r²SCAN+U+rVV10 and on the same k-points, another state, with opposed spins and no net moment, has a gap that is 0.11 eV wider.", "The electrons with a U may settle in several states, and this is the lowest that a search found in this cell."]}, "run_times": {"this_property": ["r²SCAN+U+rVV10 single point with electric field gradients (8 atoms, 192 k-points, spin-polarised, 800 eV cutoff): 62 s on 16 vCPUs (Intel Xeon).", "r²SCAN+U+rVV10 single point (8 atoms, 192 k-points, spin-polarised): 74 s on 16 vCPUs (Intel Xeon).", "Together these used 36 vCPU-minutes."]}}